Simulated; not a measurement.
{"formula": "PtHg", "space_group": "P4/mmm", "property": "relaxed structure and ground state", "method": {"name": "optB88-vdW", "program": "VASP 6.6.1", "in_general": "The crystal is relaxed with density functional theory in VASP, a plane-wave PAW code, using optB88-vdW, a nonlocal van der Waals functional, with spin. DFT starts from a learned potential's guess (PET-MAD or PET-OMat) where that lies near the starting structure, and from the starting structure too where the guess goes far. A few collinear magnetic orders are tried wherever a moment survives, and the relaxation keeps the starting symmetry unless such an order lowers it. All this is at 0 K, for perfectly ordered crystals, without zero-point energy, spin–orbit coupling or a Hubbard U. VASP gives the energies, forces and stresses, and our own optimiser moves the atoms and the cell, with the stress corrected for the finite cutoff."}, "structure": {"cell": {"a": 3.027, "c": 3.957}, "sites": [["Pt", "1a", 0, 0, 0], ["Hg", "1d", 0.5, 0.5, 0.5]], "relaxed_in": "optB88-vdW", "starting_structure": "a measured one from the Crystallography Open Database", "before_relaxation": {"space_group": "P4/mmm", "cell": {"a": 2.971, "c": 3.825}, "sites": [["Pt", "1a", 0, 0, 0], ["Hg", "1d", 0.5, 0.5, 0.5]]}}, "values": {"volume_Å3_per_atom": 18.13, "density_g_per_cm3": 18.12, "formation_energy_eV_per_atom": 0.051, "band_gap_eV": 0.0, "magnetic_order": "none"}, "measured": ["Measured at an unlisted temperature: a = 2.971 Å and c = 3.825 Å (Monatshefte für Chemie 84, 692, 1953; COD 1523215). The relaxed volume is 7.4% larger."], "notes_on_the_results": {"notes": ["Relaxed PtHg: space group P4/mmm, 2 atoms in the primitive cell, 18.13 Å³ per atom, 18.12 g/cm³", "Neighbours: Pt has 8 Hg at 2.91 Å and 4 Pt at 3.03 Å [cuboctahedron]. Hg has 8 Pt at 2.91 Å and 4 Hg at 3.03 Å [cuboctahedron].", "Formation energy: 0.051 eV per atom, from fcc Pt (space group Fm-3m) and β-Hg (space group I4/mmm; optB88-vdW puts this form 26 meV per atom lower than α-Hg).", "Magnetism: no moments. No lower state came from starting with parallel spins.", "Band gap (optB88-vdW): none, so it is a metal. The density of states at the Fermi level, averaged over about 0.1 eV, is 0.27 per eV per atom."]}, "run_times": {"this_calculation": ["VASP, optB88-vdW single point, 3 runs (2 atoms, light settings): from 14 s (150 k-points, spin-polarised) to 28 s (1,134 k-points, spin-polarised) on 16 vCPUs (AMD EPYC), summing to 58 s.", "The learned potential PET-OMat, finite-difference Hessian to precondition DFT's relaxation, 2 runs (2 atoms): 7 to 9 s each on 4 vCPUs (Intel Xeon).", "VASP, optB88-vdW relaxation, 2 runs (2 atoms, 3 steps): 72 s (1,280 k-points) and 76 s (2,916 k-points) on 16 vCPUs (AMD EPYC).", "VASP, optB88-vdW single point with band energies (2 atoms, 1,134 k-points, bands at 273 k-points): 35 s on 16 vCPUs (AMD EPYC).", "Together these used 65 vCPU-minutes."]}}